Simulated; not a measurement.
{"formula": "Mo2(PO4)3", "space_group": "P1", "property": "spontaneous polarisation and its reversal", "method": {"name": "r²SCAN+U (U = 2.7 eV on Mo), with a search for a non-polar structure from which the Berry phase could be followed, at 0 K", "program": "The DFT code, with our own scripts for that search", "known_error": "The search can miss a real ferroelectric, as in our tests it did NaNO₂, which reverses by turning its groups."}, "notes": ["The remaining notes are on the crystal's structure and ground state.", "The gap in r²SCAN+U may be too narrow, but a U on Mo or W can also open a gap in a crystal that is really a metal.", "r²SCAN+U can choose the wrong magnetic order, or give one to a crystal that really has none."], "caution": "The crystal's structure or ground state is in some doubt; see the notes after the results.", "values": {"spontaneous_polarisation_μC_per_cm2": null, "switching_barrier_upper_bound_meV_per_atom": null, "polar_well_depth_upper_bound_meV_per_atom": null, "ideal_switching_field_upper_bound_MV_per_cm": null}, "structure": {"cell": {"a": 8.566, "b": 8.608, "c": 8.887, "alpha": 61.16, "beta": 61.39, "gamma": 60.29}, "sites": [["Mo", "1a", 0, 0, 0], ["Mo", "1a", 0.2108, 0.2272, 0.3598], ["Mo", "1a", 0.4933, 0.5018, 0.511], ["Mo", "1a", 0.7141, 0.7217, 0.8646], ["P", "1a", 0.1071, 0.8238, 0.6909], ["P", "1a", 0.3167, 0.6134, 0.1857], ["P", "1a", 0.3946, 0.1084, 0.6813], ["P", "1a", 0.5965, 0.9047, 0.1779], ["P", "1a", 0.8246, 0.3932, 0.6821], ["P", "1a", 0.8816, 0.333, 0.1868], ["O", "1a", 0.0658, 0.2671, 0.2317], ["O", "1a", 0.1008, 0.8249, 0.8664], ["O", "1a", 0.1491, 0.8011, 0.1641], ["O", "1a", 0.1544, 0.9913, 0.5298], ["O", "1a", 0.2117, 0.0809, 0.842], ["O", "1a", 0.259, 0.6379, 0.6645], ["O", "1a", 0.2749, 0.4555, 0.1928], ["O", "1a", 0.3429, 0.5609, 0.3638], ["O", "1a", 0.3491, 0.1741, 0.5051], ["O", "1a", 0.4264, 0.2622, 0.6858], ["O", "1a", 0.4442, 0.0918, 0.2044], ["O", "1a", 0.495, 0.6312, 0.0267], ["O", "1a", 0.5551, 0.9222, 0.6917], ["O", "1a", 0.5727, 0.7371, 0.3433], ["O", "1a", 0.6014, 0.8957, 0.0085], ["O", "1a", 0.6373, 0.445, 0.6613], ["O", "1a", 0.7177, 0.3412, 0.3623], ["O", "1a", 0.7875, 0.922, 0.1405], ["O", "1a", 0.82, 0.5372, 0.7383], ["O", "1a", 0.8631, 0.1971, 0.8248], ["O", "1a", 0.8708, 0.5209, 0.0385], ["O", "1a", 0.9035, 0.1796, 0.1309], ["O", "1a", 0.9164, 0.8332, 0.7071], ["O", "1a", 0.9839, 0.3867, 0.5011]], "relaxed_in": "r²SCAN+U (U = 2.7 eV on Mo)", "starting_structure": "a calculated one from the Materials Project"}, "ground_state": {"method": "r²SCAN+U", "program": "dft", "energy_above_hull_meV_per_atom": 17, "magnetic_order": "ferrimagnetic", "kind_of_order_is_decided_in_this_method": false}, "notes_on_the_results": {"notes": ["No polarisation is given. It would be the change from a non-polar structure that lies halfway between the crystal and a copy with its whole polarisation reversed. No such structure was found in the crystal's own cell that the atoms could reach by moving directly, without colliding. A non-polar structure that leads to no such copy may still lie nearby. Each atom is taken straight to a nearby place of its kind in the reversed copy, so routes on which a group turns far, and most on which layers slide, aren't tried. Nor are those in which spins turn over, or electrons hop between atoms.", "The remaining notes are on the crystal's structure and ground state.", "The crystal's relaxation began in space group C2 with 34 atoms in the primitive cell, and didn't keep that symmetry.", "Another structure of this formula, one from the Materials Project in space group P2_1/c, lies 17 meV per atom below the crystal.", "The magnetic order is undecided, since the lowest states are too close to rank with confidence.", "The gap depends on the order: in r²SCAN+U and on the same k-points, another state, with opposed spins and no net moment, has a gap that is 0.07 eV wider."]}}